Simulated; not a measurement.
{"formula": "SrMgIn2", "space_group": "P4/mmm", "property": "optical response and colour of a metal", "method": {"name": "r²SCAN", "program": "dft", "known_error": "In our tests on 21 metals, its reflectance near 633 nm missed the measured one by 4 percentage points in the median, but by 19 to 28 in copper, TiN and AuAl₂, and in an earlier test by 38 in VN."}, "notes": ["The spectrum is that of independent particles, without local fields or spin–orbit coupling. The free electrons' damping isn't calculated, but taken as 0.1 eV. The transitions between bands are smeared by 0.1 eV, and their lifetimes, which would smooth peaks and dips, are left out.", "A reflectance is a flat surface's at normal incidence, and the colour is that of its mirror reflection in daylight. They and ε are means over polarisations. The film is free-standing and has that mean ε, and the sunlight is AM1.5G. The sphere is far smaller than the wavelength, and a value for a range is a mean over photon energy. The dip is the lowest clear local minimum from 390 to 750 nm, and its place is only rough.", "The lowest plasmon is taken as the first energy at which ε₁ rises through zero with an ε₂ under 2, or under 5 if that zero is sharp. The strongest peak of energy loss can lie far higher. Over 8 eV ε₁ often grazes zero, so the plasmon can be many eV wide, and another zero could have counted. Its energy hasn't been tested against measurement."], "values": {"unscreened_plasma_energy_of_free_electrons_eV": 6.1, "least_unscreened_plasma_energy_over_polarisations_eV": 4.14, "polarisation_of_plasmon_and_onset": "across c", "lowest_plasmon_eV": 10.88, "interband_onset_eV": null, "reflectance_percent": {"450 nm": 61, "550 nm": 57, "633 nm": 70, "650 nm": 72}, "permittivity_at_633_nm": {"ε1": -11, "ε2": 11}, "dip_in_reflectance": {"wavelength_nm": 540, "reflectance_percent": 57}, "interband_ε2": {"0.5 eV": 54, "0.75 eV": 46, "1 eV": 33, "1.25 eV": 23, "1.5 eV": 20, "2 eV": 10, "3 eV": 11, "5 eV": 3.1}, "plasmonic_quality_−ε1/ε2_at_633_nm": 0.98, "colour_CIELAB": {"L*": 82, "a*": 7, "b*": -1, "C*": 8}, "sunlight_absorbed_by_an_opaque_piece_percent": 28, "daylight_through_a_10_nm_film_percent": 33, "width_of_hyperbolic_range_eV": 0.0, "absorption_of_a_small_sphere_in_water_um2_per_um3": {"400 to 700 nm": 19, "700 to 1350 nm": 2.6}, "mean_interband_ε2_from_800_to_2500_nm": 33}, "structure": {"cell": {"a": 3.758, "c": 7.751}, "sites": [["Sr", "1a", 0, 0, 0], ["Mg", "1b", 0, 0, 0.5], ["In", "2h", 0.5, 0.5, 0.2957]], "relaxed_in": "r²SCAN", "starting_structure": "a calculated one from the Alexandria database"}, "ground_state": {"method": "r²SCAN", "program": "dft", "energy_above_hull_meV_per_atom": 91, "magnetic_order": "none"}, "notes_on_the_results": {"notes": ["The free electrons' plasma energy is 6.10 eV (6.9 across c and 4.1 along c). The plasmon is given for light polarised across c, where the crystal conducts best. With the transitions between bands, the lowest plasmon lies at 10.88 eV, where that polarisation's ε₁ rises through zero and ε₂, with the free electrons' part, is 0.22.", "Up to 8 eV, the mean ε₂ of the transitions between bands has a local peak of 13 at 2.5 eV. For light polarised across c, the ε₂ of the transitions between bands is already over 1 at 0.3 eV, the lowest energy that is looked at, so no onset is given. A clear window, in which it stays under 1 just above the plasmon, is looked for only where the plasmon lies under 5 eV.", "At 633 nm, depending on the polarisation, it reflects 73% across c and 64% along c, a contrast of 9 points.", "The absorption of a small sphere of it in water has no strong, clear peak between 0.5 and 5 eV, but rises to 131 μm² per μm³ by 5 eV. The sphere's plasmon needs ε₁ near −3.5 and a small ε₂.", "From 0.82 eV to 1.46 eV, ε₁ is negative for one polarisation and positive for another. But to count as hyperbolic it has to be larger in size than ε₂ in both, and no such range is 0.05 eV wide. Within that stretch it comes nearest at 1.16 eV, where ε is −54 + 25i across c and 16 + 30i along c.", "The remaining notes are on the crystal's structure and ground state.", "Another structure of this formula, one from Alexandria in space group Pnma, lies 65 meV per atom below the crystal."]}, "run_times": {"this_property": ["r²SCAN single point with independent-particle optics (4 atoms, 512 k-points, 62 bands, k·p interpolation between the k-points): 41 s on 4 vCPUs (Intel Xeon)."]}}